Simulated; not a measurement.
{"series": "The ions of Ru(EtCp)X, in the gas", "what_changes": "the ligand X", "about": "These values are gathered from the members' own records, and the series may have further members that aren't given here. A pair of members is compared in the methods that have both. The methods disagree on it if two put it in opposite orders, each by more than any stated margin, and it's otherwise too close to tell if one is within that margin. Signs are counted likewise. A percentage is null where the mean size is within the margin. Agreement between methods doesn't show that they're right.", "quantities": [{"quantity": "the vertical ionisation energy, in eV", "methods_and_checks": ["Single points in PySCF, in a triple-zeta basis with diffuse functions (quadruple zeta for CCSD(T)), on ωB97X-D3(BJ) structures, with a shared spin–orbit shift and, unless the value is vertical, zero-point energy. A member may never have been made. The check that follows covers only the members that are marked as within it. On 24 measured vertical ionisation energies of transition metals' compounds (d⁰ and d¹⁰ halides and oxides, metallocenes and two carbonyls), ωB97M-V is off by a mean of 0.22 eV (2.3%), which passes the limit of 5% that was set beforehand, as do its trends."], "members": [{"member": "Ru(EtCp)2 (X = EtCp, ethylcyclopentadienyl)", "note": "It's within the check. In PBE0-D3(BJ) and r²SCAN-D4, Ru(EtCp)2⁺ at the neutral's structure slid away from the electronic state that it started in.", "ωB97M-V": 7.05, "PBE0-D3(BJ)": 6.96, "r²SCAN-D4": 6.97, "B2GP-PLYP-D3(BJ)": 7.2}, {"member": "Ru(EtCp)(dmpd) (X = dmpd, 2,4-dimethylpentadienyl)", "ωB97M-V": 6.97, "PBE0-D3(BJ)": 6.9, "r²SCAN-D4": 6.88, "B2GP-PLYP-D3(BJ)": 7.14}, {"member": "Ru(EtCp)Me (X = Me)", "ωB97M-V": 7.06, "PBE0-D3(BJ)": 6.96, "r²SCAN-D4": 6.91, "B2GP-PLYP-D3(BJ)": 7.11}, {"member": "Ru(EtCp)Et (X = Et)", "note": "Ru(EtCp)Et has 1 further Ru–C contact at a bonding distance (2.30 Å) and 1 further Ru–H contact at a bonding distance (1.82 Å).", "ωB97M-V": 6.72, "PBE0-D3(BJ)": 6.62, "r²SCAN-D4": 6.57, "B2GP-PLYP-D3(BJ)": 6.78}], "agreement": {"margin": 0.05, "all methods": {"on_each_member's_sign": {"agree": 4, "disagree": 0}, "on_each_pair's_order": {"agree": 4, "disagree": 0, "too_close_to_tell": 2}}, "PBE0-D3(BJ) against ωB97M-V": {"on_each_member's_sign": {"agree": 4, "disagree": 0}, "on_each_pair's_order": {"agree": 5, "disagree": 0, "too_close_to_tell": 1}, "mean_difference": -0.09, "mean_absolute_difference_as_percent_of_the_mean_size": 1.3, "mean_absolute_difference_in_changes_between_members_as_percent_of_their_mean_size": 9.1}, "r²SCAN-D4 against ωB97M-V": {"on_each_member's_sign": {"agree": 4, "disagree": 0}, "on_each_pair's_order": {"agree": 4, "disagree": 0, "too_close_to_tell": 2}, "mean_difference": -0.117, "mean_absolute_difference_as_percent_of_the_mean_size": 1.7, "mean_absolute_difference_in_changes_between_members_as_percent_of_their_mean_size": 24.5}, "B2GP-PLYP-D3(BJ) against ωB97M-V": {"on_each_member's_sign": {"agree": 4, "disagree": 0}, "on_each_pair's_order": {"agree": 4, "disagree": 0, "too_close_to_tell": 2}, "mean_difference": 0.108, "mean_absolute_difference_as_percent_of_the_mean_size": 1.5, "mean_absolute_difference_in_changes_between_members_as_percent_of_their_mean_size": 40.9}}}, {"quantity": "the adiabatic ionisation energy, in eV", "methods_and_checks": ["Single points in PySCF, in a triple-zeta basis with diffuse functions (quadruple zeta for CCSD(T)), on ωB97X-D3(BJ) structures, with a shared spin–orbit shift and, unless the value is vertical, zero-point energy. A member may never have been made. Each ion has the lowest form that any start reached. Other isomers weren't searched for, and may lie lower. The check that follows covers only the members that are marked as within it. On 23 measured adiabatic ionisation energies of transition metals' compounds (small oxides, carbonyls, Cp compounds and three monofluorides), ωB97M-V is off by a mean of 0.22 eV (2.9%), which passes the limit of 5% that was set beforehand, as do its trends."], "members": [{"member": "Ru(EtCp)2 (X = EtCp, ethylcyclopentadienyl)", "ωB97M-V": 6.88, "PBE0-D3(BJ)": 6.82, "r²SCAN-D4": 6.79, "B2GP-PLYP-D3(BJ)": 7.01}, {"member": "Ru(EtCp)(dmpd) (X = dmpd, 2,4-dimethylpentadienyl)", "ωB97M-V": 6.53, "PBE0-D3(BJ)": 6.46, "r²SCAN-D4": 6.43, "B2GP-PLYP-D3(BJ)": 6.66}, {"member": "Ru(EtCp)Me (X = Me)", "ωB97M-V": 6.75, "PBE0-D3(BJ)": 6.66, "r²SCAN-D4": 6.57, "B2GP-PLYP-D3(BJ)": 6.79}, {"member": "Ru(EtCp)Et (X = Et)", "note": "Ru(EtCp)Et has 1 further Ru–C contact at a bonding distance (2.30 Å) and 1 further Ru–H contact at a bonding distance (1.82 Å).", "ωB97M-V": 6.39, "PBE0-D3(BJ)": 6.3, "r²SCAN-D4": 6.26, "B2GP-PLYP-D3(BJ)": 6.41}], "agreement": {"margin": 0.05, "all methods": {"on_each_member's_sign": {"agree": 4, "disagree": 0}, "on_each_pair's_order": {"agree": 6, "disagree": 0}}, "PBE0-D3(BJ) against ωB97M-V": {"on_each_member's_sign": {"agree": 4, "disagree": 0}, "on_each_pair's_order": {"agree": 6, "disagree": 0}, "mean_difference": -0.0775, "mean_absolute_difference_as_percent_of_the_mean_size": 1.2, "mean_absolute_difference_in_changes_between_members_as_percent_of_their_mean_size": 6.5}, "r²SCAN-D4 against ωB97M-V": {"on_each_member's_sign": {"agree": 4, "disagree": 0}, "on_each_pair's_order": {"agree": 6, "disagree": 0}, "mean_difference": -0.125, "mean_absolute_difference_as_percent_of_the_mean_size": 1.9, "mean_absolute_difference_in_changes_between_members_as_percent_of_their_mean_size": 17.8}, "B2GP-PLYP-D3(BJ) against ωB97M-V": {"on_each_member's_sign": {"agree": 4, "disagree": 0}, "on_each_pair's_order": {"agree": 6, "disagree": 0}, "mean_difference": 0.08, "mean_absolute_difference_as_percent_of_the_mean_size": 1.2, "mean_absolute_difference_in_changes_between_members_as_percent_of_their_mean_size": 24.9}}}, {"quantity": "the adiabatic electron affinity, in eV", "methods_and_checks": ["Single points in PySCF, in a triple-zeta basis with diffuse functions (quadruple zeta for CCSD(T)), on ωB97X-D3(BJ) structures, with a shared spin–orbit shift and, unless the value is vertical, zero-point energy. A member may never have been made. Each ion has the lowest form that any start reached. Other isomers weren't searched for, and may lie lower. The check that follows covers only the members that are marked as within it. On 36 measured adiabatic electron affinities of transition metals' compounds (mostly oxides and carbonyls, with only two halides), ωB97M-V is off by a mean of 0.20 eV (9.8%), which passes the limit of 12% that was set beforehand, as do its trends."], "members": [{"member": "Ru(EtCp)2 (X = EtCp, ethylcyclopentadienyl)", "note": "No form of Ru(EtCp)2⁻ was found that holds its electron and lies less than 1 eV above Ru(EtCp)2, in ωB97X-D3(BJ) and without zero-point energy."}, {"member": "Ru(EtCp)(dmpd) (X = dmpd, 2,4-dimethylpentadienyl)", "note": "Ru(EtCp)(dmpd)⁻ has 1 stretched or broken Ru–C bond (3.87 Å). So this value isn't comparable with an intact ion's. In ωB97M-V the anion lies above the neutral and a free electron, so it's at best metastable.", "ωB97M-V": -0.53, "PBE0-D3(BJ)": -0.51}, {"member": "Ru(EtCp)Me (X = Me)", "note": "The quartet of Ru(EtCp)Me⁻ lies too close to its doublet to be sure of its spin. "}, {"member": "Ru(EtCp)Et (X = Et)", "note": "Ru(EtCp)Et has 1 further Ru–C contact at a bonding distance (2.30 Å) and 1 further Ru–H contact at a bonding distance (1.82 Å).", "ωB97M-V": 0.42, "PBE0-D3(BJ)": 0.4, "r²SCAN-D4": 0.49, "B2GP-PLYP-D3(BJ)": 0.44}]}, {"quantity": "the peak of the total cross section for ionisation by electrons, in Å²", "methods_and_checks": ["The binary-encounter-Bethe (BEB) model, on PySCF's Hartree–Fock orbitals with its threshold moved to DFT's ionisation energy, or on G₀W₀'s levels from ωB97X-D3(BJ). Both have core potentials beyond Ne. On 1 measured peak cross section of a transition metal's compound, BEB on Hartree–Fock's levels is off by 0.30 Å² (2.0%), but that is too few to judge."], "members": [{"member": "Ru(EtCp)2 (X = EtCp, ethylcyclopentadienyl)", "BEB on Hartree–Fock's levels": 38.6, "BEB on G₀W₀'s levels": 44.3}, {"member": "Ru(EtCp)(dmpd) (X = dmpd, 2,4-dimethylpentadienyl)", "BEB on Hartree–Fock's levels": 39.8, "BEB on G₀W₀'s levels": 45.4}, {"member": "Ru(EtCp)Me (X = Me)", "BEB on Hartree–Fock's levels": 25.1, "BEB on G₀W₀'s levels": 29.6}, {"member": "Ru(EtCp)Et (X = Et)", "note": "Ru(EtCp)Et has 1 further Ru–C contact at a bonding distance (2.30 Å) and 1 further Ru–H contact at a bonding distance (1.82 Å).", "BEB on Hartree–Fock's levels": 27.9, "BEB on G₀W₀'s levels": 33.0}], "agreement": {"BEB on G₀W₀'s levels against BEB on Hartree–Fock's levels": {"on_each_member's_sign": {"agree": 4, "disagree": 0}, "on_each_pair's_order": {"agree": 6, "disagree": 0}, "mean_difference": 5.22, "mean_absolute_difference_as_percent_of_the_mean_size": 15.9, "mean_absolute_difference_in_changes_between_members_as_percent_of_their_mean_size": 7.5}}}, {"quantity": "the mean static electronic polarisability, in Å³", "methods_and_checks": ["ωB97M-V without its VV10 term, in PySCF, with all electrons in x2c-TZVPPall and diffuse functions. The polarisability is the electronic part alone, from the dipole in small static fields. The check that follows covers only the members that are marked as within it. On 16 measured polarisabilities (of hydrides, halides, three metallocenes and OsO4), ωB97M-V is off by a mean of 0.31 Å³ (3.6%), which passes the limit of 6% that was set beforehand, as do its trends."], "members": [{"member": "Ru(EtCp)2 (X = EtCp, ethylcyclopentadienyl)", "note": "It's within the check.", "ωB97M-V": 26.4}, {"member": "Ru(EtCp)(dmpd) (X = dmpd, 2,4-dimethylpentadienyl)", "ωB97M-V": 27.8}, {"member": "Ru(EtCp)Me (X = Me)", "ωB97M-V": 18.5}, {"member": "Ru(EtCp)Et (X = Et)", "note": "Ru(EtCp)Et has 1 further Ru–C contact at a bonding distance (2.30 Å) and 1 further Ru–H contact at a bonding distance (1.82 Å).", "ωB97M-V": 20.1}]}]}